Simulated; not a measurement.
{"series": "Core levels after adsorption of the methylchlorosilanes on bare Ru(0001)", "what_changes": "the number of Cl", "about": "These values are gathered from the members' own records, and the series may have further members that aren't given here. A pair of members is compared in the methods that have both. The methods disagree on it if two put it in opposite orders, each by more than any stated margin, and it's otherwise too close to tell if one is within that margin. Signs are counted likewise. A percentage is null where the mean size is within the margin. Agreement between methods doesn't show that they're right.", "quantities": [{"quantity": "Si 2p3/2 binding energy from the Fermi level, in eV", "methods_and_checks": ["Plane-wave PAW DFT in VASP 6.6.1, as the difference of total energies with and without a core hole, corrected on a surface for the hole's periodic images. Each functional takes the same structure, which r²SCAN+rVV10 in our DFT code relaxed, mostly from a learned potential's proposal. Each element's binding energies are tied to one measured line, so the functionals' agreement on their size shows little, and it's their changes between members that test them. The runs have a frozen core, and on our test molecules r²SCAN's 2p shifts of Al, Si, P and S were on average 6 to 7% larger than all-electron PySCF's, by up to 0.6 eV, and some metals' were off by as large a share or more. A small shift whose initial- and final-state parts nearly cancel can be off by a larger one. A member with unlike atoms of an element gives the sort that its note names. Unless the quantity names an element, that atom can be of another element from one member to the next, as the one that binds comes first. Outside metals each face has its own zero, its vacuum level, so a change of binding energy between faces includes that of their potentials, and spectra wouldn't show it as it stands. Members can differ in their site and coverage, and their own records have the known errors."], "members": [{"member": "SiMe3Cl", "note": "2p3/2 of Si in SiMe3Cl, bonded to 3 C and Cl; its sort is unchecked against measurements", "r²SCAN": 101.3, "RPBE": 101.2, "PBEsol": 101.11}, {"member": "SiMe2Cl2", "note": "2p3/2 of Si in SiMe2Cl2, bonded to 2 C and 2 Cl; its sort is unchecked against measurements", "r²SCAN": 102.32, "RPBE": 102.13, "PBEsol": 102.06}, {"member": "SiMeCl3", "note": "2p3/2 of Si in SiMeCl3, bonded to C and 3 Cl; its sort is unchecked against measurements", "r²SCAN": 102.9, "RPBE": 102.65, "PBEsol": 102.59}, {"member": "SiCl4", "note": "2p3/2 of Si in SiCl4, bonded to 4 Cl; its sort is unchecked against measurements", "r²SCAN": 103.34, "RPBE": 103.02, "PBEsol": 103.01}], "agreement": {"margin": 0.1, "all methods": {"on_each_member's_sign": {"agree": 4, "disagree": 0}, "on_each_pair's_order": {"agree": 6, "disagree": 0}}, "RPBE against r²SCAN": {"on_each_member's_sign": {"agree": 4, "disagree": 0}, "on_each_pair's_order": {"agree": 6, "disagree": 0}, "mean_difference": -0.215, "mean_absolute_difference_as_percent_of_the_mean_size": 0.2, "mean_absolute_difference_in_changes_between_members_as_percent_of_their_mean_size": 10.7}, "PBEsol against r²SCAN": {"on_each_member's_sign": {"agree": 4, "disagree": 0}, "on_each_pair's_order": {"agree": 6, "disagree": 0}, "mean_difference": -0.272, "mean_absolute_difference_as_percent_of_the_mean_size": 0.3, "mean_absolute_difference_in_changes_between_members_as_percent_of_their_mean_size": 7.0}}}, {"quantity": "shift of the named atom's line from the free molecule's, in eV", "methods_and_checks": ["Plane-wave PAW DFT in VASP 6.6.1, as the difference of total energies with and without a core hole, corrected on a surface for the hole's periodic images. Each functional takes the same structure, which r²SCAN+rVV10 in our DFT code relaxed, mostly from a learned potential's proposal. Each element's binding energies are tied to one measured line, so the functionals' agreement on their size shows little, and it's their changes between members that test them. The runs have a frozen core, and on our test molecules r²SCAN's 2p shifts of Al, Si, P and S were on average 6 to 7% larger than all-electron PySCF's, by up to 0.6 eV, and some metals' were off by as large a share or more. A small shift whose initial- and final-state parts nearly cancel can be off by a larger one. A member with unlike atoms of an element gives the sort that its note names. Unless the quantity names an element, that atom can be of another element from one member to the next, as the one that binds comes first. Outside metals each face has its own zero, its vacuum level, so a change of binding energy between faces includes that of their potentials, and spectra wouldn't show it as it stands. Members can differ in their site and coverage, and their own records have the known errors."], "members": [{"member": "SiMe3Cl", "note": "2p3/2 of Si in SiMe3Cl, bonded to 3 C and Cl; counted from free SiMe3Cl's Si bonded to 3 C and Cl; its sort is unchecked against measurements", "r²SCAN": -0.56, "RPBE": -0.74, "PBEsol": -0.61}, {"member": "SiMe2Cl2", "note": "2p3/2 of Si in SiMe2Cl2, bonded to 2 C and 2 Cl; counted from free SiMe2Cl2's Si bonded to 2 C and 2 Cl; its sort is unchecked against measurements", "r²SCAN": -0.69, "RPBE": -0.9, "PBEsol": -0.75}, {"member": "SiMeCl3", "note": "2p3/2 of Si in SiMeCl3, bonded to C and 3 Cl; counted from free SiMeCl3's Si bonded to C and 3 Cl; its sort is unchecked against measurements", "r²SCAN": -1.21, "RPBE": -1.41, "PBEsol": -1.24}, {"member": "SiCl4", "note": "2p3/2 of Si in SiCl4, bonded to 4 Cl; counted from free SiCl4's Si bonded to 4 Cl; its sort is unchecked against measurements", "r²SCAN": -1.82, "RPBE": -2.02, "PBEsol": -1.81}], "agreement": {"margin": 0.1, "all methods": {"on_each_member's_sign": {"agree": 4, "disagree": 0}, "on_each_pair's_order": {"agree": 6, "disagree": 0}}, "RPBE against r²SCAN": {"on_each_member's_sign": {"agree": 4, "disagree": 0}, "on_each_pair's_order": {"agree": 6, "disagree": 0}, "mean_difference": -0.197, "mean_absolute_difference_as_percent_of_the_mean_size": 18.5, "mean_absolute_difference_in_changes_between_members_as_percent_of_their_mean_size": 2.1}, "PBEsol against r²SCAN": {"on_each_member's_sign": {"agree": 4, "disagree": 0}, "on_each_pair's_order": {"agree": 6, "disagree": 0}, "mean_difference": -0.0325, "mean_absolute_difference_as_percent_of_the_mean_size": 3.5, "mean_absolute_difference_in_changes_between_members_as_percent_of_their_mean_size": 5.3}}}, {"quantity": "Cl 2p3/2 binding energy from the Fermi level, in eV", "methods_and_checks": ["Plane-wave PAW DFT in VASP 6.6.1, as the difference of total energies with and without a core hole, corrected on a surface for the hole's periodic images. Each functional takes the same structure, which r²SCAN+rVV10 in our DFT code relaxed, mostly from a learned potential's proposal. Each element's binding energies are tied to one measured line, so the functionals' agreement on their size shows little, and it's their changes between members that test them. The runs have a frozen core, and on our test molecules r²SCAN's 2p shifts of Al, Si, P and S were on average 6 to 7% larger than all-electron PySCF's, by up to 0.6 eV, and some metals' were off by as large a share or more. A small shift whose initial- and final-state parts nearly cancel can be off by a larger one. A member with unlike atoms of an element gives the sort that its note names. Unless the quantity names an element, that atom can be of another element from one member to the next, as the one that binds comes first. Outside metals each face has its own zero, its vacuum level, so a change of binding energy between faces includes that of their potentials, and spectra wouldn't show it as it stands. Members can differ in their site and coverage, and their own records have the known errors."], "members": [{"member": "SiMe3Cl", "note": "2p3/2 of Cl in SiMe3Cl, bonded to Si, and to Ru of the surface; its sort is unchecked against measurements", "r²SCAN": 199.77, "RPBE": 199.74, "PBEsol": 199.65}, {"member": "SiMe2Cl2", "note": "2p3/2 of Cl in SiMe2Cl2, bonded to Si, and to Ru of the surface; its sort is unchecked against measurements", "r²SCAN": 200.37, "RPBE": 200.29, "PBEsol": 200.2}, {"member": "SiMeCl3", "note": "2p3/2 of Cl in SiMeCl3, bonded to Si, and to Ru of the surface; its sort is unchecked against measurements", "r²SCAN": 200.43, "RPBE": 200.33, "PBEsol": 200.26}, {"member": "SiCl4", "note": "2p3/2 of Cl in SiCl4, bonded to Si, and to Ru of the surface; its sort is unchecked against measurements", "r²SCAN": 200.74, "RPBE": 200.58, "PBEsol": 200.53}], "agreement": {"margin": 0.1, "all methods": {"on_each_member's_sign": {"agree": 4, "disagree": 0}, "on_each_pair's_order": {"agree": 5, "disagree": 0, "too_close_to_tell": 1}}, "RPBE against r²SCAN": {"on_each_member's_sign": {"agree": 4, "disagree": 0}, "on_each_pair's_order": {"agree": 5, "disagree": 0, "too_close_to_tell": 1}, "mean_difference": -0.0925, "mean_absolute_difference_as_percent_of_the_mean_size": 0.0, "mean_absolute_difference_in_changes_between_members_as_percent_of_their_mean_size": 13.8}, "PBEsol against r²SCAN": {"on_each_member's_sign": {"agree": 4, "disagree": 0}, "on_each_pair's_order": {"agree": 5, "disagree": 0, "too_close_to_tell": 1}, "mean_difference": -0.168, "mean_absolute_difference_as_percent_of_the_mean_size": 0.1, "mean_absolute_difference_in_changes_between_members_as_percent_of_their_mean_size": 9.1}}}, {"quantity": "C 1s binding energy from the Fermi level, in eV", "methods_and_checks": ["Plane-wave PAW DFT in VASP 6.6.1, as the difference of total energies with and without a core hole, corrected on a surface for the hole's periodic images. Each functional takes the same structure, which r²SCAN+rVV10 in our DFT code relaxed, mostly from a learned potential's proposal. Each element's binding energies are tied to one measured line, so the functionals' agreement on their size shows little, and it's their changes between members that test them. The runs have a frozen core, and on our test molecules r²SCAN's 2p shifts of Al, Si, P and S were on average 6 to 7% larger than all-electron PySCF's, by up to 0.6 eV, and some metals' were off by as large a share or more. A small shift whose initial- and final-state parts nearly cancel can be off by a larger one. A member with unlike atoms of an element gives the sort that its note names. Unless the quantity names an element, that atom can be of another element from one member to the next, as the one that binds comes first. Outside metals each face has its own zero, its vacuum level, so a change of binding energy between faces includes that of their potentials, and spectra wouldn't show it as it stands. Members can differ in their site and coverage, and their own records have the known errors."], "members": [{"member": "SiMe3Cl", "note": "1s of C in SiMe3Cl, bonded to 3 H and Si; its sort is unchecked against measurements", "r²SCAN": 284.23, "RPBE": 284.25, "PBEsol": 284.13}, {"member": "SiMe2Cl2", "note": "1s of C in SiMe2Cl2, bonded to 3 H and Si; its own record has a doubt; its sort is unchecked against measurements. With a hole in every cell the work function is under 2 eV, so the species probably draws too many electrons.", "r²SCAN": 284.76, "RPBE": 284.74, "PBEsol": 284.64}, {"member": "SiMeCl3", "note": "1s of C in SiMeCl3, bonded to 3 H and Si; its sort is unchecked against measurements", "r²SCAN": 284.77, "RPBE": 284.74, "PBEsol": 284.64}], "agreement": {"margin": 0.1, "all methods": {"on_each_member's_sign": {"agree": 3, "disagree": 0}, "on_each_pair's_order": {"agree": 2, "disagree": 0, "too_close_to_tell": 1}}, "RPBE against r²SCAN": {"on_each_member's_sign": {"agree": 3, "disagree": 0}, "on_each_pair's_order": {"agree": 2, "disagree": 0, "too_close_to_tell": 1}, "mean_difference": -0.01, "mean_absolute_difference_as_percent_of_the_mean_size": 0.0, "mean_absolute_difference_in_changes_between_members_as_percent_of_their_mean_size": 9.3}, "PBEsol against r²SCAN": {"on_each_member's_sign": {"agree": 3, "disagree": 0}, "on_each_pair's_order": {"agree": 2, "disagree": 0, "too_close_to_tell": 1}, "mean_difference": -0.117, "mean_absolute_difference_as_percent_of_the_mean_size": 0.0, "mean_absolute_difference_in_changes_between_members_as_percent_of_their_mean_size": 5.6}}}, {"quantity": "shift from the substrate's own line, of a surface atom that the species has changed, in eV", "methods_and_checks": ["Plane-wave PAW DFT in VASP 6.6.1, as the difference of total energies with and without a core hole, corrected on a surface for the hole's periodic images. Each functional takes the same structure, which r²SCAN+rVV10 in our DFT code relaxed, mostly from a learned potential's proposal. Each element's binding energies are tied to one measured line, so the functionals' agreement on their size shows little, and it's their changes between members that test them. The runs have a frozen core, and on our test molecules r²SCAN's 2p shifts of Al, Si, P and S were on average 6 to 7% larger than all-electron PySCF's, by up to 0.6 eV, and some metals' were off by as large a share or more. A small shift whose initial- and final-state parts nearly cancel can be off by a larger one. A member with unlike atoms of an element gives the sort that its note names. Unless the quantity names an element, that atom can be of another element from one member to the next, as the one that binds comes first. Outside metals each face has its own zero, its vacuum level, so a change of binding energy between faces includes that of their potentials, and spectra wouldn't show it as it stands. Members can differ in their site and coverage, and their own records have the known errors."], "members": [{"member": "SiMe3Cl", "note": "3d5/2 of surface Ru bonded to 9 Ru, and to Cl of the species; its sort is unchecked against measurements", "r²SCAN": -0.28, "RPBE": -0.27, "PBEsol": -0.23}, {"member": "SiMe2Cl2", "note": "3d5/2 of surface Ru bonded to 9 Ru, and to Cl of the species; its sort is unchecked against measurements", "r²SCAN": -0.31, "RPBE": -0.3, "PBEsol": -0.26}, {"member": "SiMeCl3", "note": "3d5/2 of surface Ru bonded to 9 Ru, and to Cl of the species; its sort is unchecked against measurements", "r²SCAN": -0.31, "RPBE": -0.3, "PBEsol": -0.26}, {"member": "SiCl4", "note": "3d5/2 of surface Ru bonded to 9 Ru, and to Cl of the species; its sort is unchecked against measurements", "r²SCAN": -0.33, "RPBE": -0.32, "PBEsol": -0.28}], "agreement": {"margin": 0.1, "all methods": {"on_each_member's_sign": {"agree": 4, "disagree": 0}, "on_each_pair's_order": {"agree": 0, "disagree": 0, "too_close_to_tell": 6}}, "RPBE against r²SCAN": {"on_each_member's_sign": {"agree": 4, "disagree": 0}, "on_each_pair's_order": {"agree": 0, "disagree": 0, "too_close_to_tell": 6}, "mean_difference": 0.01, "mean_absolute_difference_as_percent_of_the_mean_size": 3.3, "mean_absolute_difference_in_changes_between_members_as_percent_of_their_mean_size": null}, "PBEsol against r²SCAN": {"on_each_member's_sign": {"agree": 4, "disagree": 0}, "on_each_pair's_order": {"agree": 0, "disagree": 0, "too_close_to_tell": 6}, "mean_difference": 0.05, "mean_absolute_difference_as_percent_of_the_mean_size": 16.3, "mean_absolute_difference_in_changes_between_members_as_percent_of_their_mean_size": null}}}]}